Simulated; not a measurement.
{"formula": "BiFe(AsO4)2", "space_group": "I-4m2", "property": "magnetic ground state among collinear orders", "method": {"name": "r²SCAN+U (U = 2.5 eV on Fe)", "program": "dft", "known_error": "On oxides and halides with a U in our tests, it told rightly whether a magnet has a net moment or is an antiferromagnet in 158 of 184, missed measured ordered moments by 0.3 μB on average, and gave an order to 10 of 11 that really have none. Its competing phases and elements may have used any of our builds. Put on one zero, their energies agreed within 0.13 meV per atom in nine of ten, but about one magnetic run in fifty ended in another state."}, "notes": ["The moments are spins alone, and a site's is that within a sphere whose radius is about 0.4 of its atom's shortest bond.", "A label such as O1 counts that element's sites, in the structure's order.", "The values with spin–orbit coupling rest on a further run, with no atom moved and the spins started along c. All the others leave it out.", "In our tests on oxides, the gap in r²SCAN with a U missed measured ones by 0.5 eV on average, and was about as often too wide as too narrow."], "caution": "Some of these results are doubtful; see the notes after them.", "structure": {"cell": {"a": 7.011, "c": 6.182}, "sites": [["Bi", "2a", 0, 0, 0], ["Fe", "2c", 0, 0.5, 0.25], ["As", "2b", 0, 0, 0.5], ["As", "2d", 0, 0.5, 0.75], ["O", "8i", 0.1908, 0, 0.6696], ["O", "8i", 0.3272, 0, 0.0596]], "relaxed_in": "r²SCAN+U (U = 2.5 eV on Fe)", "starting_structure": "a calculated one from the Alexandria database"}, "values": {"magnetic_order": "antiferromagnetic", "kind_of_order_is_decided_in_this_method": true, "net_moment_μB_per_formula_unit": 0.0, "site_moments_μB": {"Fe": [4.19, -4.19], "O1": [0.04, -0.04], "O2": [0.07, -0.07]}, "with_spin_orbit": {"sizes_of_spin_moments_μB": {"Fe": 4.18}}, "without_it_on_the_same_k_points": {"sizes_of_spin_moments_μB": {"Fe": 4.19}}, "list_of_orders": [{"order": "the ground state's order (spins opposed in half of the Fe–Fe pairs at 5.84 Å, none at 6.18 Å and all at 7.01 Å)", "energy_meV_per_magnetic_atom": -11.2}, {"order": "spins opposed in half of the Fe–Fe pairs at 5.84 Å, all at 6.18 Å and all at 7.01 Å", "energy_meV_per_magnetic_atom": -10.9}, {"order": "spins opposed in half of the Fe–Fe pairs at 5.84 Å, all at 6.18 Å and half at 7.01 Å", "energy_meV_per_magnetic_atom": -5.0}, {"order": "parallel spins", "energy_meV_per_magnetic_atom": 0}, {"order": "spins opposed in all of the Fe–Fe pairs at 5.84 Å, none at 6.18 Å and none at 7.01 Å", "energy_meV_per_magnetic_atom": 0.7}]}, "ground_state": {"method": "r²SCAN+U", "program": "dft", "energy_above_hull_meV_per_atom": 133}, "notes_on_the_results": {"notes": ["By their coarse meshes of k-points, the list's energies can be several meV off.", "Spins are opposed in half of the Fe–Fe pairs at 5.84 Å and in none at 6.18 Å. The spins form alternating (110) layers, 5.0 Å apart.", "This is the lowest state found from six collinear starts. The list's distances and energies, per Fe, are from rougher runs with fewer k-points, on the structure relaxed from parallel spins. With the full k-points, and relaxed only where that promised a gain, this state lies 11.2 meV per Fe below parallel spins. Relaxing this order promised next to no gain, so its structure is the one to which the parallel start relaxed. The list leaves out the state without moments, which lies at +5418."]}}